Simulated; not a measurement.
{"formula": "C15H13Br2MnN3", "space_group": "P-1", "property": "band gap and magnetic moments under pressure", "method": {"name": "r²SCAN+rVV10, from cells of slightly less and more volume with the shape and atoms relaxed, at 0 K", "program": "dft", "known_error": "In our tests of r²SCAN on nine mostly stiff crystals without moments, the gap's dE/d ln V was on average 1.0 eV from the measured one and its dE/dP 7 meV per GPa, though a soft crystal's error per GPa can be many times that, and those tests say nothing of a magnet's slopes."}, "notes": ["Its molecules, chains or layers are only weakly bound to one another, so the modulus, and any slope per GPa, is rough.", "The remaining notes are on the crystal's structure and ground state.", "Without a U, the gap in r²SCAN+rVV10 of a compound with moments on an open d shell can be several times too narrow.", "r²SCAN+rVV10 can choose the wrong magnetic order, or give one to a crystal that really has none."], "caution": "Some of these results are doubtful; see the notes after them.", "values": {"gap_slope_with_pressure_meV_per_GPa": -70.7, "gap_slope_with_log_volume_eV": 0.92, "least_direct_gap_slope_with_log_volume_eV": 0.89, "log_moment_slope_with_log_volume": 0.01, "hydrostatic_bulk_modulus_GPa": 13.0}, "structure": {"cell": {"a": 8.802, "b": 9.824, "c": 9.744, "alpha": 103.35, "beta": 109.67, "gamma": 97.33}, "sites": [["N", "2i", 0.0209, 0.0049, 0.2181], ["N", "2i", 0.0211, 0.2905, 0.2805], ["N", "2i", 0.329, 0.2579, 0.4554], ["H", "2i", 0.0131, 0.0992, 0.7853], ["H", "2i", 0.0179, 0.6194, 0.6814], ["H", "2i", 0.0364, 0.406, 0.0605], ["H", "2i", 0.124, 0.0148, 0.1921], ["H", "2i", 0.2456, 0.1637, 0.0258], ["H", "2i", 0.2441, 0.6467, 0.905], ["H", "2i", 0.259, 0.7075, 0.3876], ["H", "2i", 0.2865, 0.4918, 0.0155], ["H", "2i", 0.267, 0.5931, 0.5923], ["H", "2i", 0.4782, 0.0796, 0.1862], ["H", "2i", 0.436, 0.5193, 0.8122], ["H", "2i", 0.48, 0.822, 0.1254], ["H", "2i", 0.4752, 0.1947, 0.6307], ["Mn", "2i", 0.0874, 0.1617, 0.4597], ["C", "2i", 0.1107, 0.9525, 0.8838], ["C", "2i", 0.1121, 0.8066, 0.8508], ["C", "2i", 0.1564, 0.3979, 0.1342], ["C", "2i", 0.1666, 0.3374, 0.2502], ["C", "2i", 0.2434, 0.0501, 0.0045], ["C", "2i", 0.2444, 0.76, 0.9375], ["C", "2i", 0.2992, 0.4477, 0.1096], ["C", "2i", 0.3218, 0.3227, 0.3447], ["C", "2i", 0.3741, 0.003, 0.0934], ["C", "2i", 0.375, 0.8577, 0.0596], ["C", "2i", 0.3751, 0.6977, 0.4659], ["C", "2i", 0.3796, 0.6353, 0.5788], ["C", "2i", 0.4521, 0.4385, 0.2022], ["C", "2i", 0.4668, 0.3759, 0.3213], ["C", "2i", 0.4756, 0.2488, 0.5455], ["Br", "2i", 0.0894, 0.3675, 0.6839], ["Br", "2i", 0.2197, 0.9787, 0.5897]], "relaxed_in": "r²SCAN+rVV10", "starting_structure": "a measured one from the Crystallography Open Database"}, "ground_state": {"method": "r²SCAN+rVV10", "program": "dft", "energy_above_hull_meV_per_atom": 176, "band_gap_eV": 1.77, "magnetic_order": "antiferromagnetic"}, "notes_on_the_results": {"notes": ["With 2% less and more volume (steps of 0.02 in ln V), and the shape and atoms relaxed, in the same magnetic order, the pressure changes by +0.28 and −0.25 GPa, which is a bulk modulus of 13.0 GPa. Each 1% of volume changes a by 0.37%, b by 0.26% and c by 0.52%, and the angles too.", "The r²SCAN+rVV10 gap changes by −18 meV when squeezed and by +19 meV when stretched, so dE/d ln V is 0.92 eV and dE/dP is −70.7 meV per GPa.", "The least direct gap changes by −17 meV when squeezed and by +18 meV when stretched, so its dE/d ln V is 0.89 eV and its dE/dP is −68.2 meV per GPa.", "The integral of the spin density's size, which is 0.15 μB per atom, changes by −0.03% when squeezed and by +0.03% when stretched, so d ln m/d ln V is 0.01.", "A slope of under 1 eV in the volume is within the method's error, so even its sign is unsure."]}, "run_times": {"this_property": ["r²SCAN+rVV10 relaxation in a fixed cell, 11 runs (68 atoms, 60 k-points, spin-polarised): from 3.3 min (6 steps) to 6.6 min (8 steps) on 16 vCPUs (AMD EPYC), summing to 50 min.", "r²SCAN+rVV10 single point with band energies, 3 runs (68 atoms, 60 k-points, bands at 64 k-points, spin-polarised): 93 s to 2.1 min each on 16 vCPUs (AMD EPYC), summing to 5.7 min.", "Together these used 15 vCPU-hours."]}}